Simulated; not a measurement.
{"formula": "LaAgAu2", "space_group": "Pmmn", "property": "optical response and colour of a metal", "method": {"name": "r²SCAN", "program": "dft", "known_error": "In our tests on 21 metals, its reflectance near 633 nm missed the measured one by 4 percentage points in the median, but by 19 to 28 in copper, TiN and AuAl₂, and in an earlier test by 38 in VN."}, "notes": ["The spectrum is that of independent particles, without local fields or spin–orbit coupling. The free electrons' damping isn't calculated, but taken as 0.1 eV. The transitions between bands are smeared by 0.1 eV, and their lifetimes, which would smooth peaks and dips, are left out.", "A reflectance is a flat surface's at normal incidence, and the colour is that of its mirror reflection in daylight. They and ε are means over polarisations. The film is free-standing and has that mean ε, and the sunlight is AM1.5G. The sphere is far smaller than the wavelength, and a value for a range is a mean over photon energy.", "r²SCAN puts the filled d bands of Ag and Au too high, so any transitions from them begin too low, in a true metal by some tenths of an eV. r²SCAN misplaces the f levels of La, so the transitions from or to them are unreliable.", "The lowest plasmon is taken as the first energy at which ε₁ rises through zero with an ε₂ under 2, or under 5 if that zero is sharp. The strongest peak of energy loss can lie far higher. Over 8 eV ε₁ often grazes zero, so the plasmon can be many eV wide, and another zero could have counted. Its energy hasn't been tested against measurement."], "structure": {"origin_choice": 2, "cell": {"a": 4.806, "b": 7.023, "c": 5.387}, "sites": [["La", "2a", 0.25, 0.25, 0.1795], ["Ag", "2b", 0.25, 0.75, 0.2673], ["Au", "4e", 0.25, 0.4785, 0.6853]], "relaxed_in": "r²SCAN", "starting_structure": "a calculated one from the Open Quantum Materials Database"}, "values": {"unscreened_plasma_energy_of_free_electrons_eV": 4.17, "least_unscreened_plasma_energy_over_polarisations_eV": 3.13, "polarisation_of_plasmon_and_onset": "along a", "lowest_plasmon_eV": 10.81, "interband_onset_eV": null, "reflectance_percent": {"450 nm": 52, "550 nm": 56, "633 nm": 59, "650 nm": 59}, "permittivity_at_633_nm": {"ε1": -5.9, "ε2": 17}, "interband_ε2": {"0.5 eV": 60, "0.75 eV": 39, "1 eV": 29, "1.25 eV": 23, "1.5 eV": 21, "2 eV": 16, "3 eV": 6.1, "5 eV": 7.1}, "plasmonic_quality_−ε1/ε2_at_633_nm": 0.35, "colour_CIELAB": {"L*": 80, "a*": 1, "b*": 5, "C*": 5}, "sunlight_absorbed_by_an_opaque_piece_percent": 40, "daylight_through_a_10_nm_film_percent": 32, "width_of_hyperbolic_range_eV": 0.0, "absorption_of_a_small_sphere_in_water_um2_per_um3": {"400 to 700 nm": 26, "700 to 1350 nm": 5.7}, "mean_interband_ε2_from_800_to_2500_nm": 32}, "ground_state": {"method": "r²SCAN", "program": "dft", "energy_above_hull_meV_per_atom": 31, "magnetic_order": "none"}, "notes_on_the_results": {"notes": ["The free electrons' plasma energy is 4.17 eV (4.9 along a, 4.3 along b and 3.1 along c). The plasmon is given for light polarised along a, where the crystal conducts best. That polarisation's ε₁ first rises through zero at 3.22 eV, but with an ε₂ of 4.5 that is too damped to count as a plasmon. With such a loss a zero counts only if its width is under a fifth of its energy, and this one's width is 0.82 eV. The lowest zero that is sharp, or has little loss, is the plasmon at 10.81 eV.", "Up to 8 eV, the mean ε₂ of the transitions between bands has a local peak of 8.0 at 3.9 eV. For light polarised along a, the ε₂ of the transitions between bands is already over 1 at 0.3 eV, the lowest energy that is looked at, so no onset is given. A clear window, in which it stays under 1 just above the plasmon, is looked for only where the plasmon lies under 5 eV.", "At 633 nm, depending on the polarisation, it reflects 60% along a, 56% along b and 59% along c, a contrast of 4 points.", "Between 0.5 and 5 eV, a small sphere of it in water absorbs with its most prominent peak at 3.08 eV, where its cross-section for each volume is 53 μm² per μm³ and ε is −1.6 + 4.8i for the polarisation that absorbs most. The sphere's plasmon needs ε₁ near −3.5 and a small ε₂.", "From 4.76 eV to 5.52 eV, ε₁ is negative for one polarisation and positive for another, and that is the widest of several such stretches. But to count as hyperbolic it has to be larger in size than ε₂ in both, and no such range is 0.05 eV wide. Within that stretch it comes nearest at 5.32 eV, where ε is −1.1 + 7.0i along a, 0.22 + 6.2i along b and 0.62 + 7.3i along c."]}, "run_times": {"this_property": ["r²SCAN single point with independent-particle optics (8 atoms, 336 k-points, 168-point k-mesh for the optics, 146 bands, k·p interpolation between the k-points): 2.1 min on 4 vCPUs (Intel Xeon)."]}}